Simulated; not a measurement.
{"formula": "Rb2CuPS4", "space_group": "Fddd", "property": "spin–orbit splittings at the band edges", "method": {"name": "r²SCAN with spin–orbit coupling", "program": "dft", "known_error": "In our tests on 11 semiconductors with no atom heavier than tellurium, r²SCAN's split-off energies were typically 5% under the measured ones (in Carrier and Wei, arXiv:cond-mat/0403409), while its gaps are usually too narrow, and its spin splittings have had only one test against measurement (Sakano et al., arXiv:1205.3005)."}, "notes": ["The bands, and so the gap, were made self-consistent with spin–orbit coupling, with no atom moved.", "The crystal has an inversion, which with time reversal keeps every level twofold, so no band's spins are split.", "Coordinates of k are in the reciprocal axes of the conventional cell.", "The remaining notes are on the crystal's structure and ground state.", "r²SCAN+rVV10 puts Cu's and Ag's filled d levels too high, so such a compound's gap is typically 0.6 to 1.1 eV too narrow, and can close."], "structure": {"origin_choice": 2, "cell": {"a": 5.747, "b": 12.62, "c": 23.183}, "sites": [["Rb", "16g", 0.125, 0.125, 0.302], ["Cu", "8a", 0.125, 0.125, 0.125], ["P", "8b", 0.125, 0.125, 0.625], ["S", "32h", 0.0877, 0.2819, 0.8249]], "relaxed_in": "r²SCAN+rVV10", "starting_structure": "a calculated one from the Alexandria database"}, "values": {"r²SCAN_gap_without_the_coupling_eV": 1.8, "r²SCAN_gap_with_the_coupling_eV": 1.8, "valence_top_at": "near k = (0.56, 0.02, 0.02)", "conduction_bottom_at": "Γ", "valence_spin_splitting_meV": 0, "valence_spin_splitting_coefficient_α_eV_Å": 0, "conduction_spin_splitting_meV": 0, "conduction_spin_splitting_coefficient_α_eV_Å": 0}, "ground_state": {"method": "r²SCAN+rVV10", "program": "dft", "energy_above_hull_meV_per_atom": 68, "magnetic_order": "none"}, "notes_on_the_results": {"notes": ["Without the coupling, neither edge is a threefold level that lies clear of the other bands, so no split-off energy is given."]}, "run_times": {"this_property": ["r²SCAN single point, 2 runs (16 atoms): 12 s (20 k-points) and 31 s (120 k-points) on 4 vCPUs (Intel Xeon).", "r²SCAN single point with band energies (16 atoms, 20 k-points, bands at 42 k-points): 10 s on 16 vCPUs (Intel Xeon).", "r²SCAN single point with band energies, 2 runs (16 atoms, 20 k-points): 18 s (bands at 23 k-points) and 19 s (bands at 15 k-points) on 4 vCPUs (Intel Xeon).", "r²SCAN+SOC single point with band energies (16 atoms, 20 k-points, with a search for the band edges over many further k-points): 23 s on 16 vCPUs (Intel Xeon).", "Together these used 14 vCPU-minutes."]}}